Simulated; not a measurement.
{"formula": "La6ZnGa", "space_group": "I4/mmm", "property": "magnetic moments under pressure", "method": {"name": "r²SCAN, from cells of slightly less and more volume with the shape and atoms relaxed, at 0 K", "program": "dft", "known_error": "In our tests of r²SCAN on three strongly magnetic metals, the net moment's fall with pressure was within 12% of the measured one in two of them, but three times too small in YFe₂, and in 29 crystals whose d ln m/d ln V was 1 or more, another meta-GGA found no magnetic order in half, and typically differed by a factor of two in the rest."}, "notes": ["The remaining notes are on the crystal's structure and ground state.", "r²SCAN can give a metal moments that are too large, or that the real one lacks, and can choose the wrong order."], "values": {"log_moment_slope_with_log_volume": 1.24, "hydrostatic_bulk_modulus_GPa": 34.0}, "structure": {"cell": {"a": 5.456, "c": 17.526}, "sites": [["La", "4e", 0, 0, 0.2513], ["La", "8g", 0, 0.5, 0.0998], ["Zn", "2a", 0, 0, 0], ["Ga", "2b", 0, 0, 0.5]], "relaxed_in": "r²SCAN", "starting_structure": "a calculated one from the Alexandria database"}, "ground_state": {"method": "r²SCAN", "program": "dft", "energy_above_hull_meV_per_atom": 11, "magnetic_order": "antiferromagnetic"}, "notes_on_the_results": {"notes": ["With 2% less and more volume (steps of 0.02 in ln V), and the shape and atoms relaxed, in the same magnetic order, the pressure changes by +0.70 and −0.66 GPa, which is a bulk modulus of 34.0 GPa. Each 1% of volume changes a by 0.28% and c by 0.45%.", "The integral of the spin density's size, which is 0.59 μB per atom, changes by −2.57% when squeezed and by +2.40% when stretched, so d ln m/d ln V is 1.24."]}, "run_times": {"this_property": ["r²SCAN relaxation in a fixed cell, 5 runs (16 atoms, 243 k-points, spin-polarised): from 33 s (1 step) to 56 s (3 steps) on 16 vCPUs (AMD EPYC), summing to 3.7 min."]}}